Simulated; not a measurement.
{"formula": "CaCu2Zn4", "space_group": "I4/mmm", "property": "Bader charges", "method": {"name": "r²SCAN, with Bader's analysis of the density", "program": "our DFT code", "known_error": "In our tests on over 100 crystals, our DFT code's and VASP's mean charges of an element differed by 0.01 e in the median, and by about 0.3 e at most, in perchlorates, where our DFT code's match a calculation with all the electrons."}, "notes": ["A Bader charge is not an oxidation state: in a salt it's usually smaller, and in an alloy it also counts how the atoms share the space.", "Our own script averages the atoms' charges, and gives any maximum of the density on a bond between two like atoms of a non-metal or metalloid to those atoms.", "Electrons between the atoms, as in an electride, count as an atom's unless the density has a maximum there."], "structure": {"cell": {"a": 6.52, "c": 5.004}, "sites": [["Ca", "2a", 0, 0, 0], ["Cu", "4d", 0, 0.5, 0.25], ["Zn", "8h", 0.308, 0.308, 0]], "relaxed_in": "r²SCAN", "starting_structure": "a calculated one from the Alexandria database"}, "values": {"mean_charges_e": {"Ca": 1.31, "Cu": -0.22, "Zn": -0.22}, "mean_basin_volumes_Å3": {"Ca": 12.7, "Cu": 14.6, "Zn": 16.1}}, "ground_state": {"method": "r²SCAN", "program": "our DFT code", "energy_above_hull_meV_per_atom": 48, "magnetic_order": "none"}, "run_times": {"this_property": ["Our DFT code, r²SCAN single point with Bader charges (7 atoms, 864 k-points): 15 s on 4 vCPUs (AMD EPYC)."]}}